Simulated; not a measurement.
{"formula": "Ac3Si2S8I", "space_group": "C2/c", "property": "point defect", "of": {"defect": "S vacancy", "site": ["S", "8f", 0.2223, 0.4313, 0.4146]}, "method": {"name": "DD-RSH-CAM supercell at one k-point, with the atoms held where r²SCAN+rVV10 left them after a search in PBEsol, and corrected for its size", "program": "VASP 6.6.1, with our DFT code for the band gap and the permittivities, and pydefect 0.10.1 for the correction", "known_error": "Seven anion vacancies' levels were 0.2 eV from measured ones on average."}, "notes": ["Charges from +2 to −2 were calculated, in a supercell of 84 atoms whose images lie 11.1 Å apart. There, at one mean-value k-point, away from Γ, VASP relaxed twelve defect structures with PBEsol, and then, with r²SCAN+rVV10, the best at each charge that the defect held. A relaxation stops, often at its first step in the second functional, once it is predicted to gain under 4 meV more in the first or 8 meV in the second, and that gain is counted. One that runs out of steps may have up to 50 meV left. The size correction (after Kumagai and Oba) uses a static permittivity of 10.8 to 12.1 by axis. Of three sites it is on the one that is lowest at a charge of +2, by 0.10 and 0.41 eV in PBEsol. Its other charges were started only there, and on another site its levels may differ. Of the four sites that S has, only three were calculated.", "Only the nearest neighbours are listed, so longer bonds may be left out.", "The remaining notes are on the crystal's structure and ground state.", "The gap in r²SCAN+rVV10 is typically 20 to 30% too narrow, by our tests."], "caution": "Some of these results are doubtful; see the notes after them.", "values": {"host_band_gap_eV": 4.61, "stable_charges": [2, 0, -2], "further_charges_may_be_stable": true, "transition_levels": [{"charges": "+2/0", "above_valence_band_eV": 2.0, "below_conduction_band_eV": 2.61}, {"charges": "0/-2", "above_valence_band_eV": 4.08, "below_conduction_band_eV": 0.53}]}, "structure": {"cell": {"a": 16.533, "b": 8.113, "c": 11.149, "beta": 98.15}, "sites": [["Ac", "4e", 0, 0.0891, 0.25], ["Ac", "8f", 0.1953, 0.3831, 0.6782], ["Si", "8f", 0.1599, 0.0374, 0.0304], ["S", "8f", 0.0702, 0.1467, 0.5416], ["S", "8f", 0.1457, 0.2379, 0.1461], ["S", "8f", 0.1515, 0.1042, 0.8459], ["S", "8f", 0.2223, 0.4313, 0.4146], ["I", "4e", 0, 0.5155, 0.25]], "relaxed_in": "r²SCAN+rVV10", "starting_structure": "a guess, made by putting other elements into another crystal's structure, and relaxing or resizing it with learned potentials"}, "ground_state": {"method": "r²SCAN+rVV10", "program": "our DFT code", "energy_above_hull_meV_per_atom": 0, "magnetic_order": "none"}, "notes_on_the_results": {"notes": ["VASP then ran DD-RSH-CAM on five of the defect's structures and on the perfect cell, with the atoms held. Those are the states that were stable in r²SCAN or might become so, and the hybrid hasn't tested any other charge. The valence-band top is the perfect cell's highest level, moved by r²SCAN's step from its k-point to the true top, and the gap of 4.6 eV is DD-RSH-CAM's by our DFT code. These values leave out spin–orbit coupling, which narrows the ground state's gap by 0.08 eV. DD-RSH-CAM's share of exact exchange falls from 100% at short range to 20% at long range, which is the inverse of the crystal's electronic permittivity, and is half way between at 0.4 Å.", "As the Fermi level rises through the gap, the defect's charge goes from +2 to 0, then −2. (+2/0) lies 2.00 eV above the valence-band top and 2.61 eV below the conduction-band bottom. It takes more than one electron at once (negative U), and there the charge +1 lies 0.21 eV higher. (0/−2) lies 4.08 eV above the valence-band top and 0.53 eV below the conduction-band bottom. It takes more than one electron at once, but there the charge −1 lies 0.03 eV higher, so near that a negative U isn't shown.", "Counting from the valence-band top, the study from r²SCAN+rVV10's energies, in HSE06's gap of 4.0 eV, has (+2/0) at 1.55 eV; (0/−1) at 3.65 eV; (−1/−2) at 3.68 eV. That puts (+2/0) 2.45 eV, (0/−1) 0.36 eV and (−1/−2) 0.33 eV below HSE06's conduction-band bottom.", "At a charge of +2, one Si atom nearby moves 1.2 Å away from the site, and then has 4 S at 2.07 to 2.34 Å. At a charge of 0, its nearest Si (at first 2.14 Å away) moves about 0.35 Å inwards. At a charge of −2, its nearest Si (at first 2.14 Å away) moves about 0.8 Å inwards.", "The study in r²SCAN has these doubts, which the hybrid hasn't tested. With the Fermi level at the conduction-band bottom, Si on S's site and a distant vacancy of Si together cost 2.5 eV less, so there this vacancy may turn into such a pair."]}, "run_times": {"this_property": ["Our DFT code, r²SCAN DFPT permittivity and Born charges with their ground state (28 atoms, 18 k-points, 144-point k-mesh for the field's response in a reduced basis): 18 min on 16 vCPUs (Intel Xeon).", "Our DFT code, RPA@r²SCAN dielectric matrix at one q-point with its ground state (28 atoms, 1 k-point, 3,088 empty bands, 100 eV screening cutoff): 2.5 min on 16 vCPUs (Intel Xeon).", "Our DFT code, DD-RSH-CAM single point (28 atoms, 9 k-points): 3.2 min on 32 vCPUs (Intel Xeon).", "Our DFT code, DD-RSH-CAM's screened stand-in single point with band energies (28 atoms, 9 k-points, bands at 1 k-point): 3.5 min on 32 vCPUs (Intel Xeon).", "Our DFT code, r²SCAN single point (28 atoms, 18 k-points): 1.7 min on 4 vCPUs (Intel Xeon).", "Our DFT code, r²SCAN single point (28 atoms, 64 k-points): 20 s on 16 vCPUs (AMD EPYC).", "Our DFT code, r²SCAN single point with band energies, 4 runs (28 atoms): from 19 s (18 k-points, bands at 24 k-points) to 1.9 min (18 k-points, bands at 50 k-points) on 16 vCPUs, summing to 3.4 min.", "Our DFT code, HSE06 single point with band energies (28 atoms, 9 k-points, bands at 1 k-point): 5.7 min on 32 vCPUs (Intel Xeon).", "Our DFT code, r²SCAN DFPT Γ-point phonons, permittivity and Born charges with their ground state (28 atoms, 18 k-points, 144-point k-mesh for the field's response in a reduced basis): 85 min on 16 vCPUs (Intel Xeon).", "pydefect, finite-size charge corrections, 18 runs: 2 to 4 s each on 4 vCPUs (Intel Xeon), summing to 42 s.", "Its runs, timed or not, include those on the perfect crystal, and the semilocal search for the defect's structures."]}}